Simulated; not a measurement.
{"formula": "Rb2CdCl4", "space_group": "I4/mmm", "property": "electric field gradients and quadrupole couplings", "method": {"name": "r²SCAN+rVV10", "program": "dft", "known_error": "In our tests on 74 crystals, 83 quadrupole couplings of various elements lay typically 10% from the measured ones, and within 25% four times in five, though small ones can be far off."}, "notes": ["The gradients are for atoms at rest. Vzz is the tensor's principal value of largest size. A coupling is the size of eQVzz/h, for the isotope's tabulated quadrupole moment Q (Stone, IAEA, INDC(NDS)-0833, 2021). A site's number counts its element's sites in the structure's order.", "The remaining notes are on the crystal's structure and ground state.", "The gap of a halide in r²SCAN+rVV10 is typically 25 to 35% too narrow, by our tests."], "caution": "The crystal's structure or ground state is in some doubt; see the notes after the results.", "values": {"sites": {"Rb": {"Vzz_1e21_V_per_m2": -1.49, "asymmetry": 0.0, "isotope": "87Rb", "quadrupole_coupling_size_MHz": 4.8, "highest_NQR_line_MHz": 2.4}, "Cd": {"Vzz_1e21_V_per_m2": -3.44, "asymmetry": 0.0}, "Cl1": {"Vzz_1e21_V_per_m2": 10.5, "asymmetry": 0.15, "Vzz_axis": "at right angles to c (towards a neighbouring Cd)", "isotope": "35Cl", "quadrupole_coupling_size_MHz": 20.8, "highest_NQR_line_MHz": 10.5}, "Cl2": {"Vzz_1e21_V_per_m2": 6.86, "asymmetry": 0.0, "Vzz_axis": "along c (towards a neighbouring Cd)", "isotope": "35Cl", "quadrupole_coupling_size_MHz": 13.6, "highest_NQR_line_MHz": 6.78}}}, "structure": {"cell": {"a": 5.17, "c": 16.116}, "sites": [["Rb", "4e", 0, 0, 0.3605], ["Cd", "2a", 0, 0, 0], ["Cl", "4c", 0, 0.5, 0], ["Cl", "4e", 0, 0, 0.1613]], "relaxed_in": "r²SCAN+rVV10", "starting_structure": "a calculated one from the Materials Project"}, "ground_state": {"method": "r²SCAN+rVV10", "program": "dft", "energy_above_hull_meV_per_atom": 16, "magnetic_order": "none"}, "notes_on_the_results": {"notes": ["By Löwdin's projections, Cl1's p orbital along the axis of Vzz holds 1.83 electrons, and the two across it 1.96 each on average; Cl2's p orbital along the axis of Vzz holds 1.85 electrons, and the two across it 1.95 each on average. These counts move charge from anions to cations, so they compare only between sites with like neighbours, and to about 0.03 electron. In our tests an imbalance of under 0.2 electron followed the gradient poorly.", "The remaining notes are on the crystal's structure and ground state.", "Learned potentials relaxed some other structures of this formula and put them higher, and DFT didn't calculate them, so one may still be lower."]}, "run_times": {"this_property": ["r²SCAN+rVV10 single point with electric field gradients (7 atoms, 200 k-points): 12 s on 4 vCPUs (AMD EPYC).", "r²SCAN+rVV10 single point (7 atoms, 200 k-points): 15 s on 4 vCPUs (AMD EPYC).", "Together these used 1.8 vCPU-minutes."]}}